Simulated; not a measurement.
{"formula": "SrTi4O8", "space_group": "P-1", "property": "surface energy and band edges", "of": {"face": "(1 0 0)", "terminations": ["2 O, with SrTi2 at 0.82 Å beneath it as cut", "2 O, with 2 Ti at 0.98 Å beneath it as cut"]}, "method": {"name": "r²SCAN+U (U = 1.4 eV on Ti) on a slab", "program": "dft"}, "notes": ["The cut breaks 11.2 Ti–O (1.88 to 2.13 Å) and 2.8 Sr–O (2.54 Å) bonds per nm², for the two new faces together.", "The slab's two sides differ, so its energy and stress are their means, and any pair of numbers is in the order of the terminations.", "In the slab, the orbitals that have a U started from the crystal's own filling. The free atoms were slightly shaken. The outer ions' other fillings weren't searched, and one may lie lower.", "The slab is bare and stoichiometric. A learned potential (PET-OMat) chose its cut and starting positions, from which r²SCAN+U relaxed it, with its middle held.", "The remaining notes are on the crystal's structure and ground state.", "r²SCAN+U can choose the wrong magnetic order, or give one to a crystal that really has none.", "A U can give moments to a compound with one d electron that really has none, as it does the metal SrVO₃, and VO₂, whose ions really pair.", "With a U, an order of the d orbitals can distort a crystal far more than it really does."], "caution": "Some of these results are doubtful; see the notes after them.", "structure": {"cell": {"a": 6.006, "b": 6.022, "c": 6.625, "alpha": 63.21, "beta": 78.73, "gamma": 60.62}, "sites": [["Sr", "1a", 0, 0, 0], ["Ti", "2i", 0.0101, 0.7191, 0.553], ["Ti", "2i", 0.4984, 0.2485, 0.5053], ["O", "2i", 0.155, 0.3245, 0.6807], ["O", "2i", 0.1575, 0.8432, 0.6777], ["O", "2i", 0.3058, 0.6842, 0.342], ["O", "2i", 0.319, 0.1868, 0.328]], "relaxed_in": "r²SCAN+U (U = 1.4 eV on Ti)", "starting_structure": "a calculated one from the Alexandria database", "slab": {"atoms": 78, "thickness_A": 15.7, "surface_cell": {"a": 6.62, "b": 10.82, "gamma": 83.7}}}, "values": {"mean_surface_energy_J_per_m2": null, "ionisation_energy_eV": null, "electron_affinity_eV": null}, "ground_state": {"method": "r²SCAN+U", "program": "dft", "energy_above_hull_meV_per_atom": 78, "magnetic_order": "antiferromagnetic"}, "notes_on_the_results": {"notes": ["Those differ slightly, which adds to the error of any difference between the runs, and can by itself fail a check.", "The slab, or the cell that it's set against, may not have kept the crystal's state of spins and orbitals. So its figures are unreliable, and none is given as a value.", "The remaining notes are on the crystal's structure and ground state.", "The crystal's relaxation began in space group C2/m with 13 atoms in the primitive cell, and didn't keep that symmetry.", "Against the structure on which the magnetic orders were first compared, the lowest one's relaxation shifts atoms by up to 0.07 Å."], "on_the_method": {"known_error": "None applies, since it gives no value."}}, "run_times": {"this_property": ["The learned potential PET-OMat, first guess at the structure, which DFT may not use (26 atoms): 11 s on 4 vCPUs (AMD EPYC).", "The learned potential PET-OMat, screening and relaxations of candidate slabs, 4 runs: from 65 s (at most 96 atoms, 1 face) to 3.2 min (at most 200 atoms, 7 faces) on 16 vCPUs, summing to 8.4 min.", "r²SCAN+U single point, with its SCF unconverged (78 atoms, 15 k-points, spin-polarised, cell with vacuum): 60 min on 16 vCPUs (AMD EPYC).", "r²SCAN+U single point, 2 runs (15 k-points, spin-polarised, cell with vacuum): 23 min (104 atoms) and 1.7 h (78 atoms) on 32 vCPUs (AMD EPYC).", "r²SCAN+U single point, 16 runs (spin-polarised): from 37 s (26 atoms, 90 k-points) to 55 min (78 atoms, 54 k-points, cell with vacuum) on 16 vCPUs (AMD EPYC), summing to 1.9 h.", "r²SCAN+U relaxation in a fixed cell, 10 runs (spin-polarised): from 1.8 min (26 atoms, 90 k-points, 7 steps) to 25 min (78 atoms, 12 k-points, cell with vacuum, 17 steps) on 16 vCPUs (AMD EPYC), summing to 1.7 h.", "r²SCAN+U single point with band energies, 4 runs (spin-polarised): from 20 s (13 atoms, 5×5×5 k-mesh, bands at 1 k-point) to 13 min (130 atoms, 15 k-points, bands at 17 k-points, cell with vacuum) on 16 vCPUs (AMD EPYC), summing to 25 min.", "r²SCAN+U single point with band energies (13 atoms, 48 k-points, bands at 1 k-point, spin-polarised): 19 s on 4 vCPUs (Intel Xeon).", "HSE06 single point with band energies (13 atoms, 48 k-points, bands at 3 k-points, spin-polarised): 56 s on 16 vCPUs (AMD EPYC).", "HSE06 single point, with its SCF unconverged (52 atoms, 6 k-points, spin-polarised, cell with vacuum): 23 min on 16 vCPUs (Intel Xeon).", "HSE06 single point, with its SCF unconverged, 3 runs (78 atoms, 6 k-points, spin-polarised, cell with vacuum): 11 to 25 min each on 32 vCPUs (AMD EPYC), summing to 51 min.", "HSE06 single point, unfinished (52 atoms, 6 k-points, spin-polarised, cell with vacuum): 10 h on 16 vCPUs (Intel Xeon).", "HSE06 single point (78 atoms, 6 k-points, spin-polarised, cell with vacuum): 2.7 h on 32 vCPUs (Intel Xeon).", "Together these used 427 vCPU-hours.", "These runs were for 5 cuts of its faces together."]}}